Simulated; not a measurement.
{"formula": "CeAc2UO8", "space_group": "P2/m", "property": "effective masses", "method": {"name": "r²SCAN without spin–orbit coupling or phonons, as the bare bands' conductivity masses, averaged over each edge's carriers at 300 K", "program": "The DFT code and BoltzTraP2 26.3.1"}, "notes": ["A carrier's mass is the harmonic mean over directions.", "The distance to the next band is the least at one k-point, among the states within 0.1 eV of the edge.", "A density-of-states mass gives the effective density of states at 300 K, and can lie under the conductivity mass where a band isn't parabolic.", "In reality an actinide's 5f bands are much changed by spin–orbit coupling and by correlation, which are left out, so the figures for any edge that is made of them are only a rough guide.", "Coordinates of k are in the reciprocal axes of the conventional cell.", "The remaining notes are on the crystal's structure and ground state.", "Where empty 5f levels set the gap, that in r²SCAN can be far narrower than a hybrid functional's, and we haven't tested it against measurement.", "With spin–orbit coupling a gap in r²SCAN is usually too narrow, so it needn't be nearer the real one than the gap without."], "caution": "Some of these results are doubtful; see the notes after them.", "structure": {"cell": {"a": 4.013, "b": 7.806, "c": 5.765, "beta": 94.57}, "sites": [["Ce", "1a", 0, 0, 0], ["Ac", "2l", 0.5, 0.2523, 0.5], ["U", "1b", 0, 0.5, 0], ["O", "2m", 0.4569, 0, 0.231], ["O", "2n", 0.4404, 0.5, 0.2116], ["O", "4o", 0.0369, 0.2731, 0.7795]], "relaxed_in": "r²SCAN", "starting_structure": "a calculated one from the Alexandria database"}, "values": {"electron_mass_mₑ": 4.6, "electron_masses_by_direction_mₑ": {"along c": 4.4, "along b": 4.5, "normal to the bc plane": 5.1}, "electron_density_of_states_mass_mₑ": 3.9, "effective_density_of_conduction_states_at_300_K_per_cm3": 1.9e+20, "conduction_bottom_at": "zone-boundary point k = (0.5, 0, −0.5)", "distance_to_the_next_conduction_band_eV": 0.06, "hole_mass_mₑ": 1.4, "hole_masses_by_direction_mₑ": {"at 12° from [10−1]": 0.78, "along b": 2.2, "at 21° from the normal to the bc plane": 2.4}, "hole_density_of_states_mass_mₑ": 1.9, "effective_density_of_valence_states_at_300_K_per_cm3": 6.5e+19, "valence_top_at": "Γ", "distance_to_the_next_valence_band_eV": 0.08}, "ground_state": {"method": "r²SCAN", "program": "dft", "energy_above_hull_meV_per_atom": 39, "magnetic_order": "none"}, "notes_on_the_results": {"notes": ["The conduction band may be cerium's 4f, which r²SCAN misplaces."], "on_the_method": {"known_error": "We have no test on bands as narrow as its electrons', whose masses depend strongly on the functional, and whose real carriers often hop as small polarons."}}, "run_times": {"this_property": ["r²SCAN single point with band energies, 5 runs (12 atoms, 48 k-points): from 10 s (bands at 100 k-points) to 21 s (bands at 301 k-points) on 16 vCPUs (Intel Xeon), summing to 78 s.", "BoltzTraP2, band interpolation and Boltzmann transport (12 atoms, 8 bands, 625 irreducible k-points): 11 s on 4 vCPUs (Intel Xeon).", "Together these used 22 vCPU-minutes."]}}